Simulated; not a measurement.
{"formula": "TiV2W", "space_group": "Fm-3m", "property": "magnetocrystalline anisotropy and orbital moments", "method": {"name": "r²SCAN with spin–orbit coupling, by second variation with a local stand-in for r²SCAN's exchange–correlation kernel in the spins' response", "program": "dft", "known_error": "We haven't tested its orbital moments against measurements."}, "notes": ["Orbital moments are means over a site's atoms, within atomic spheres, in second variation, and positive where parallel to the atom's spin.", "The finest k-mesh has 729 points, with 46 empty bands and a smearing of 0.1 eV.", "The remaining notes are on the crystal's structure and ground state.", "r²SCAN can give a metal moments that are too large, or that the real one lacks, and can choose the wrong order."], "structure": {"cell": {"a": 6.214}, "sites": [["Ti", "4a", 0, 0, 0], ["V", "8c", 0.25, 0.25, 0.25], ["W", "4b", 0.5, 0.5, 0.5]], "relaxed_in": "r²SCAN", "starting_structure": "a calculated one from the Alexandria database"}, "values": {"anisotropy_constant_MJ_per_m3": null, "spin_magnetisation_T": 0.54, "orbital_moments_μB": {"spins along a": {"Ti": -0.017, "V": -0.04, "W": -0.029}}}, "ground_state": {"method": "r²SCAN", "program": "dft", "energy_above_hull_meV_per_atom": 24, "magnetic_order": "ferromagnetic"}, "notes_on_the_results": {"notes": ["Spin–orbit coupling is added to the collinear state by second variation. In r²SCAN the spin moments within atomic spheres are Ti 0.66, V 1.06, W −0.44 μB.", "The crystal and its order are cubic, so to second order in the coupling no direction is favoured. The fourth-order constant that is left isn't calculated. In a metal it is usually some hundredths of a MJ/m³, but can be much more where an atom has a large orbital moment."]}, "run_times": {"this_property": ["r²SCAN single point with force-theorem magnetic anisotropy (4 atoms, 9×9×9 k-mesh, spin-polarised): 17 s on 4 vCPUs (AMD EPYC)."]}}